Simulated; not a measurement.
{"series": "on α-cristobalite SiO₂(101) with 4.9 single silanols per nm²: first SiMe₃(NMe₂) binds at O–H and loses NMe₂ as HNMe₂; and in this step AlL₃ displaces the grafted silyl group, which leaves with L", "what_changes": "the ligand L", "about": "These values are gathered from the members' own records, and the series may have further members that aren't given here. A pair of members is compared in the methods that have both. The methods disagree on it if two put it in opposite orders, each by more than any stated margin, and it's otherwise too close to tell if one is within that margin. Signs are counted likewise. A percentage is null where the mean size is within the margin. Agreement between methods doesn't show that they're right.", "quantities": [{"quantity": "the barrier from the lowest earlier minimum on the surface to the saddle, in eV", "methods_and_checks": [{"for": ["Cl (monomer)"], "about": "Plane-wave PAW DFT on slabs in the DFT code, with no zero-point terms. A learned potential proposed the structures, r²SCAN+rVV10 converged them, and any other method is a single point on those. This sort of step hasn't been checked against measurements. Where 17 of our saddles' energies from the gas were set against experiments, mostly for small molecules on silicon and metals, r²SCAN+rVV10 was off by 0.38 eV on average (70% of their mean size), and too low in 16. On the same structures the error was 0.30 eV (55%) in rev-vdW-DF2, 0.28 eV (51%) in RPBE. RPBE has no dispersion term, so can put a state that dispersion binds, as it does a large adsorbed molecule, far too high. The methods' agreement is therefore also counted without it. A value “on a cluster” is a hybrid's on the slab, corrected to the named method on a cluster that is cut from it, and so isn't independent of that hybrid's."}, {"for": ["Me (monomer)"], "about": "Plane-wave PAW DFT on slabs in the DFT code, with no zero-point terms. A learned potential proposed the structures, r²SCAN+rVV10 converged them, and any other method is a single point on those. This sort of step hasn't been checked against measurements. Where 17 of our saddles' energies from the gas were set against experiments, mostly for small molecules on silicon and metals, r²SCAN+rVV10 was off by 0.38 eV on average (70% of their mean size), and too low in 16. On the same structures the error was 0.30 eV (55%) in rev-vdW-DF2, 0.28 eV (51%) in RPBE. RPBE has no dispersion term, so can put a state that dispersion binds, as it does a large adsorbed molecule, far too high. The methods' agreement is therefore also counted without it."}], "members": [{"member": "Cl (monomer)", "note": "Its own record lists a doubt.", "r²SCAN+rVV10": 1.33, "CCSD(T) on a cluster": 1.43, "HSE06-D3(BJ)": 1.39, "rev-vdW-DF2": 1.22, "RPBE": 1.28, "ωB97M-V": 1.33}, {"member": "Me (monomer)", "r²SCAN+rVV10": 2.16, "HSE06-D3(BJ)": 2.3, "rev-vdW-DF2": 2.14, "RPBE": 2.58, "ωB97M-V": 2.19}], "agreement": {"margin": 0.03, "all methods but CCSD(T) on a cluster and RPBE": {"on_each_member's_sign": {"agree": 2, "disagree": 0}, "on_each_pair's_order": {"agree": 1, "disagree": 0}}, "all methods": {"on_each_member's_sign": {"agree": 2, "disagree": 0}, "on_each_pair's_order": {"agree": 1, "disagree": 0}}, "HSE06-D3(BJ) against r²SCAN+rVV10": {"on_each_member's_sign": {"agree": 2, "disagree": 0}, "on_each_pair's_order": {"agree": 1, "disagree": 0}, "mean_difference": 0.1, "mean_absolute_difference_as_percent_of_the_mean_size": 5.7, "mean_absolute_difference_in_changes_between_members_as_percent_of_their_mean_size": 9.6}, "rev-vdW-DF2 against r²SCAN+rVV10": {"on_each_member's_sign": {"agree": 2, "disagree": 0}, "on_each_pair's_order": {"agree": 1, "disagree": 0}, "mean_difference": -0.065, "mean_absolute_difference_as_percent_of_the_mean_size": 3.7, "mean_absolute_difference_in_changes_between_members_as_percent_of_their_mean_size": 10.8}, "ωB97M-V against r²SCAN+rVV10": {"on_each_member's_sign": {"agree": 2, "disagree": 0}, "on_each_pair's_order": {"agree": 1, "disagree": 0}, "mean_difference": 0.015, "mean_absolute_difference_as_percent_of_the_mean_size": 0.9, "mean_absolute_difference_in_changes_between_members_as_percent_of_their_mean_size": 3.6}, "RPBE against r²SCAN+rVV10": {"on_each_member's_sign": {"agree": 2, "disagree": 0}, "on_each_pair's_order": {"agree": 1, "disagree": 0}, "mean_difference": 0.185, "mean_absolute_difference_as_percent_of_the_mean_size": 13.5, "mean_absolute_difference_in_changes_between_members_as_percent_of_their_mean_size": 56.6}}}, {"quantity": "the largest rise on the whole way from the reactants to the products, any desorption included, in eV", "methods_and_checks": [{"for": ["Cl (monomer)"], "about": "Plane-wave PAW DFT on slabs in the DFT code, with no zero-point terms. A learned potential proposed the structures, r²SCAN+rVV10 converged them, and any other method is a single point on those. This sort of step hasn't been checked against measurements. Where 17 of our saddles' energies from the gas were set against experiments, mostly for small molecules on silicon and metals, r²SCAN+rVV10 was off by 0.38 eV on average (70% of their mean size), and too low in 16. On the same structures the error was 0.30 eV (55%) in rev-vdW-DF2, 0.28 eV (51%) in RPBE. RPBE has no dispersion term, so can put a state that dispersion binds, as it does a large adsorbed molecule, far too high. The methods' agreement is therefore also counted without it. A value “on a cluster” is a hybrid's on the slab, corrected to the named method on a cluster that is cut from it, and so isn't independent of that hybrid's."}, {"for": ["Me (monomer)"], "about": "Plane-wave PAW DFT on slabs in the DFT code, with no zero-point terms. A learned potential proposed the structures, r²SCAN+rVV10 converged them, and any other method is a single point on those. This sort of step hasn't been checked against measurements. Where 17 of our saddles' energies from the gas were set against experiments, mostly for small molecules on silicon and metals, r²SCAN+rVV10 was off by 0.38 eV on average (70% of their mean size), and too low in 16. On the same structures the error was 0.30 eV (55%) in rev-vdW-DF2, 0.28 eV (51%) in RPBE. RPBE has no dispersion term, so can put a state that dispersion binds, as it does a large adsorbed molecule, far too high. The methods' agreement is therefore also counted without it."}], "members": [{"member": "Cl (monomer)", "note": "Its own record lists a doubt.", "r²SCAN+rVV10": 1.33, "CCSD(T) on a cluster": 1.43, "HSE06-D3(BJ)": 1.39, "rev-vdW-DF2": 1.22, "RPBE": 1.28, "ωB97M-V": 1.33}, {"member": "Me (monomer)", "r²SCAN+rVV10": 2.16, "HSE06-D3(BJ)": 2.3, "rev-vdW-DF2": 2.14, "RPBE": 2.58, "ωB97M-V": 2.19}], "agreement": {"margin": 0.03, "all methods but CCSD(T) on a cluster and RPBE": {"on_each_member's_sign": {"agree": 2, "disagree": 0}, "on_each_pair's_order": {"agree": 1, "disagree": 0}}, "all methods": {"on_each_member's_sign": {"agree": 2, "disagree": 0}, "on_each_pair's_order": {"agree": 1, "disagree": 0}}, "HSE06-D3(BJ) against r²SCAN+rVV10": {"on_each_member's_sign": {"agree": 2, "disagree": 0}, "on_each_pair's_order": {"agree": 1, "disagree": 0}, "mean_difference": 0.1, "mean_absolute_difference_as_percent_of_the_mean_size": 5.7, "mean_absolute_difference_in_changes_between_members_as_percent_of_their_mean_size": 9.6}, "rev-vdW-DF2 against r²SCAN+rVV10": {"on_each_member's_sign": {"agree": 2, "disagree": 0}, "on_each_pair's_order": {"agree": 1, "disagree": 0}, "mean_difference": -0.065, "mean_absolute_difference_as_percent_of_the_mean_size": 3.7, "mean_absolute_difference_in_changes_between_members_as_percent_of_their_mean_size": 10.8}, "ωB97M-V against r²SCAN+rVV10": {"on_each_member's_sign": {"agree": 2, "disagree": 0}, "on_each_pair's_order": {"agree": 1, "disagree": 0}, "mean_difference": 0.015, "mean_absolute_difference_as_percent_of_the_mean_size": 0.9, "mean_absolute_difference_in_changes_between_members_as_percent_of_their_mean_size": 3.6}, "RPBE against r²SCAN+rVV10": {"on_each_member's_sign": {"agree": 2, "disagree": 0}, "on_each_pair's_order": {"agree": 1, "disagree": 0}, "mean_difference": 0.185, "mean_absolute_difference_as_percent_of_the_mean_size": 13.5, "mean_absolute_difference_in_changes_between_members_as_percent_of_their_mean_size": 56.6}}}, {"quantity": "the saddle's energy from the gas, in eV", "methods_and_checks": [{"for": ["Cl (monomer)"], "about": "Plane-wave PAW DFT on slabs in the DFT code, with no zero-point terms. A learned potential proposed the structures, r²SCAN+rVV10 converged them, and any other method is a single point on those. This sort of step hasn't been checked against measurements. Where 17 of our saddles' energies from the gas were set against experiments, mostly for small molecules on silicon and metals, r²SCAN+rVV10 was off by 0.38 eV on average (70% of their mean size), and too low in 16. On the same structures the error was 0.30 eV (55%) in rev-vdW-DF2, 0.28 eV (51%) in RPBE. RPBE has no dispersion term, so can put a state that dispersion binds, as it does a large adsorbed molecule, far too high. The methods' agreement is therefore also counted without it. A value “on a cluster” is a hybrid's on the slab, corrected to the named method on a cluster that is cut from it, and so isn't independent of that hybrid's."}, {"for": ["Me (monomer)"], "about": "Plane-wave PAW DFT on slabs in the DFT code, with no zero-point terms. A learned potential proposed the structures, r²SCAN+rVV10 converged them, and any other method is a single point on those. This sort of step hasn't been checked against measurements. Where 17 of our saddles' energies from the gas were set against experiments, mostly for small molecules on silicon and metals, r²SCAN+rVV10 was off by 0.38 eV on average (70% of their mean size), and too low in 16. On the same structures the error was 0.30 eV (55%) in rev-vdW-DF2, 0.28 eV (51%) in RPBE. RPBE has no dispersion term, so can put a state that dispersion binds, as it does a large adsorbed molecule, far too high. The methods' agreement is therefore also counted without it."}], "members": [{"member": "Cl (monomer)", "note": "Its own record lists a doubt.", "r²SCAN+rVV10": -0.32, "CCSD(T) on a cluster": -0.2, "HSE06-D3(BJ)": -0.33, "rev-vdW-DF2": -0.23, "RPBE": 0.67, "ωB97M-V": -0.33}, {"member": "Me (monomer)", "r²SCAN+rVV10": 0.97, "HSE06-D3(BJ)": 1.07, "rev-vdW-DF2": 1.13, "RPBE": 2.48, "ωB97M-V": 1.01}], "agreement": {"margin": 0.03, "all methods but CCSD(T) on a cluster and RPBE": {"on_each_member's_sign": {"agree": 2, "disagree": 0}, "on_each_pair's_order": {"agree": 1, "disagree": 0}}, "all methods": {"on_each_member's_sign": {"agree": 1, "disagree": 1}, "on_each_pair's_order": {"agree": 1, "disagree": 0}}, "HSE06-D3(BJ) against r²SCAN+rVV10": {"on_each_member's_sign": {"agree": 2, "disagree": 0}, "on_each_pair's_order": {"agree": 1, "disagree": 0}, "mean_difference": 0.045, "mean_absolute_difference_as_percent_of_the_mean_size": 8.5, "mean_absolute_difference_in_changes_between_members_as_percent_of_their_mean_size": 8.5}, "rev-vdW-DF2 against r²SCAN+rVV10": {"on_each_member's_sign": {"agree": 2, "disagree": 0}, "on_each_pair's_order": {"agree": 1, "disagree": 0}, "mean_difference": 0.125, "mean_absolute_difference_as_percent_of_the_mean_size": 19.4, "mean_absolute_difference_in_changes_between_members_as_percent_of_their_mean_size": 5.4}, "ωB97M-V against r²SCAN+rVV10": {"on_each_member's_sign": {"agree": 2, "disagree": 0}, "on_each_pair's_order": {"agree": 1, "disagree": 0}, "mean_difference": 0.015, "mean_absolute_difference_as_percent_of_the_mean_size": 3.9, "mean_absolute_difference_in_changes_between_members_as_percent_of_their_mean_size": 3.9}, "RPBE against r²SCAN+rVV10": {"on_each_member's_sign": {"agree": 1, "disagree": 1}, "on_each_pair's_order": {"agree": 1, "disagree": 0}, "mean_difference": 1.25, "mean_absolute_difference_as_percent_of_the_mean_size": 193.8, "mean_absolute_difference_in_changes_between_members_as_percent_of_their_mean_size": 40.3}}}, {"quantity": "the adsorption energy, in eV", "methods_and_checks": [{"for": ["Cl (monomer)"], "about": "Plane-wave PAW DFT on slabs in the DFT code, with no zero-point terms. A learned potential proposed the structures, r²SCAN+rVV10 converged them, and any other method is a single point on those. This sort of step hasn't been checked against measurements. Where 17 of our saddles' energies from the gas were set against experiments, mostly for small molecules on silicon and metals, r²SCAN+rVV10 was off by 0.38 eV on average (70% of their mean size), and too low in 16. On the same structures the error was 0.30 eV (55%) in rev-vdW-DF2, 0.28 eV (51%) in RPBE. RPBE has no dispersion term, so can put a state that dispersion binds, as it does a large adsorbed molecule, far too high. The methods' agreement is therefore also counted without it. A value “on a cluster” is a hybrid's on the slab, corrected to the named method on a cluster that is cut from it, and so isn't independent of that hybrid's."}, {"for": ["Me (monomer)"], "about": "Plane-wave PAW DFT on slabs in the DFT code, with no zero-point terms. A learned potential proposed the structures, r²SCAN+rVV10 converged them, and any other method is a single point on those. This sort of step hasn't been checked against measurements. Where 17 of our saddles' energies from the gas were set against experiments, mostly for small molecules on silicon and metals, r²SCAN+rVV10 was off by 0.38 eV on average (70% of their mean size), and too low in 16. On the same structures the error was 0.30 eV (55%) in rev-vdW-DF2, 0.28 eV (51%) in RPBE. RPBE has no dispersion term, so can put a state that dispersion binds, as it does a large adsorbed molecule, far too high. The methods' agreement is therefore also counted without it."}], "members": [{"member": "Cl (monomer)", "note": "Its own record lists a doubt.", "r²SCAN+rVV10": -1.66, "CCSD(T) on a cluster": -1.63, "HSE06-D3(BJ)": -1.72, "rev-vdW-DF2": -1.45, "RPBE": -0.61, "ωB97M-V": -1.66}, {"member": "Me (monomer)", "r²SCAN+rVV10": -1.19, "HSE06-D3(BJ)": -1.23, "rev-vdW-DF2": -1.01, "RPBE": -0.1, "ωB97M-V": -1.18}], "agreement": {"margin": 0.03, "all methods but CCSD(T) on a cluster and RPBE": {"on_each_member's_sign": {"agree": 2, "disagree": 0}, "on_each_pair's_order": {"agree": 1, "disagree": 0}}, "all methods": {"on_each_member's_sign": {"agree": 2, "disagree": 0}, "on_each_pair's_order": {"agree": 1, "disagree": 0}}, "HSE06-D3(BJ) against r²SCAN+rVV10": {"on_each_member's_sign": {"agree": 2, "disagree": 0}, "on_each_pair's_order": {"agree": 1, "disagree": 0}, "mean_difference": -0.05, "mean_absolute_difference_as_percent_of_the_mean_size": 3.5, "mean_absolute_difference_in_changes_between_members_as_percent_of_their_mean_size": 4.3}, "rev-vdW-DF2 against r²SCAN+rVV10": {"on_each_member's_sign": {"agree": 2, "disagree": 0}, "on_each_pair's_order": {"agree": 1, "disagree": 0}, "mean_difference": 0.195, "mean_absolute_difference_as_percent_of_the_mean_size": 13.7, "mean_absolute_difference_in_changes_between_members_as_percent_of_their_mean_size": 6.4}, "ωB97M-V against r²SCAN+rVV10": {"on_each_member's_sign": {"agree": 2, "disagree": 0}, "on_each_pair's_order": {"agree": 1, "disagree": 0}, "mean_difference": 0.005, "mean_absolute_difference_as_percent_of_the_mean_size": 0.4, "mean_absolute_difference_in_changes_between_members_as_percent_of_their_mean_size": 2.1}, "RPBE against r²SCAN+rVV10": {"on_each_member's_sign": {"agree": 2, "disagree": 0}, "on_each_pair's_order": {"agree": 1, "disagree": 0}, "mean_difference": 1.07, "mean_absolute_difference_as_percent_of_the_mean_size": 75.1, "mean_absolute_difference_in_changes_between_members_as_percent_of_their_mean_size": 8.5}}}, {"quantity": "the reaction energy, in eV", "methods_and_checks": [{"for": ["Cl (monomer)"], "about": "Plane-wave PAW DFT on slabs in the DFT code, with no zero-point terms. A learned potential proposed the structures, r²SCAN+rVV10 converged them, and any other method is a single point on those. This sort of step hasn't been checked against measurements. Where 17 of our saddles' energies from the gas were set against experiments, mostly for small molecules on silicon and metals, r²SCAN+rVV10 was off by 0.38 eV on average (70% of their mean size), and too low in 16. On the same structures the error was 0.30 eV (55%) in rev-vdW-DF2, 0.28 eV (51%) in RPBE. RPBE has no dispersion term, so can put a state that dispersion binds, as it does a large adsorbed molecule, far too high. The methods' agreement is therefore also counted without it. A value “on a cluster” is a hybrid's on the slab, corrected to the named method on a cluster that is cut from it, and so isn't independent of that hybrid's."}, {"for": ["Me (monomer)"], "about": "Plane-wave PAW DFT on slabs in the DFT code, with no zero-point terms. A learned potential proposed the structures, r²SCAN+rVV10 converged them, and any other method is a single point on those. This sort of step hasn't been checked against measurements. Where 17 of our saddles' energies from the gas were set against experiments, mostly for small molecules on silicon and metals, r²SCAN+rVV10 was off by 0.38 eV on average (70% of their mean size), and too low in 16. On the same structures the error was 0.30 eV (55%) in rev-vdW-DF2, 0.28 eV (51%) in RPBE. RPBE has no dispersion term, so can put a state that dispersion binds, as it does a large adsorbed molecule, far too high. The methods' agreement is therefore also counted without it."}], "members": [{"member": "Cl (monomer)", "note": "Its own record lists a doubt.", "r²SCAN+rVV10": -0.97, "HSE06-D3(BJ)": -0.9, "rev-vdW-DF2": -0.85, "RPBE": -0.74, "ωB97M-V": -0.91}, {"member": "Me (monomer)", "r²SCAN+rVV10": -1.14, "HSE06-D3(BJ)": -1.02, "rev-vdW-DF2": -1.01, "RPBE": -0.89, "ωB97M-V": -1.07}], "agreement": {"margin": 0.03, "all methods but RPBE": {"on_each_member's_sign": {"agree": 2, "disagree": 0}, "on_each_pair's_order": {"agree": 1, "disagree": 0}}, "all methods": {"on_each_member's_sign": {"agree": 2, "disagree": 0}, "on_each_pair's_order": {"agree": 1, "disagree": 0}}, "HSE06-D3(BJ) against r²SCAN+rVV10": {"on_each_member's_sign": {"agree": 2, "disagree": 0}, "on_each_pair's_order": {"agree": 1, "disagree": 0}, "mean_difference": 0.095, "mean_absolute_difference_as_percent_of_the_mean_size": 9.0, "mean_absolute_difference_in_changes_between_members_as_percent_of_their_mean_size": 29.4}, "rev-vdW-DF2 against r²SCAN+rVV10": {"on_each_member's_sign": {"agree": 2, "disagree": 0}, "on_each_pair's_order": {"agree": 1, "disagree": 0}, "mean_difference": 0.125, "mean_absolute_difference_as_percent_of_the_mean_size": 11.8, "mean_absolute_difference_in_changes_between_members_as_percent_of_their_mean_size": 5.9}, "ωB97M-V against r²SCAN+rVV10": {"on_each_member's_sign": {"agree": 2, "disagree": 0}, "on_each_pair's_order": {"agree": 1, "disagree": 0}, "mean_difference": 0.065, "mean_absolute_difference_as_percent_of_the_mean_size": 6.2, "mean_absolute_difference_in_changes_between_members_as_percent_of_their_mean_size": 5.9}, "RPBE against r²SCAN+rVV10": {"on_each_member's_sign": {"agree": 2, "disagree": 0}, "on_each_pair's_order": {"agree": 1, "disagree": 0}, "mean_difference": 0.24, "mean_absolute_difference_as_percent_of_the_mean_size": 22.7, "mean_absolute_difference_in_changes_between_members_as_percent_of_their_mean_size": 11.8}}}]}